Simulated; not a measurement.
{"material": "amorphous Si₁₂Se₈₈", "nominal_atomic_percent": {"Se": 88.0, "Si": 12.0}, "how_its_cells_were_made": "A learned potential (a NEP) cooled 6 melts of about 100 atoms (starting temperature 1200 K) at 0.7 K/ps, under 0.3 GPa, and another, PET-MAD, annealed them. VASP, in r²SCAN+rVV10 without spin, then relaxed each glass's atoms and volume at 0 K. The melts were cooled under a load, which was chosen to bring six trial glasses near their measured densities. So fast a quench leaves more disorder than a real glass has, and the composition may really crystallise or unmix.", "cell": "Number 5 of 6. One cell's values scatter about the glass's.", "atoms_in_the_cell": {"Se": 88, "Si": 12}, "structure": {"method": "A learned potential's quench, last relaxed in r²SCAN+rVV10 by our DFT code.", "cubic_cell_side_angstrom": 14.543, "positions_angstrom": {"Se": [[0.84, 8.27, 6.31], [8.48, 9.88, 2.45], [8.37, 11.75, 6.52], [8.61, 13.8, 5.49], [0.82, 9.06, 13.81], [8.12, 2.95, 5.63], [6.07, 14.26, 2.81], [14.28, 4.7, 5.58], [11.1, 0.94, 11.71], [4.17, 7.94, 1.04], [4.8, 11.97, 6.3], [5.29, 8.85, 7.82], [3.13, 11.54, 9.36], [2.5, 2.44, 5.93], [11.62, 2.21, 5.97], [10.94, 4.55, 12.73], [12.81, 9.73, 8.58], [3.89, 9.99, 14.51], [12.32, 3.04, 1.49], [4.25, 0.95, 5.62], [8.07, 5.48, 8.01], [7.14, 9.01, 9.23], [13.0, 6.27, 14.48], [10.59, 10.92, 6.82], [4.28, 2.15, 13.53], [0.18, 7.49, 0.99], [1.46, 6.01, 6.45], [10.39, 6.63, 9.7], [5.53, 10.8, 4.39], [11.93, 14.49, 6.42], [2.47, 3.04, 8.25], [9.14, 3.54, 13.81], [0.53, 8.99, 8.51], [6.52, 4.35, 6.57], [13.69, 8.7, 12.21], [4.42, 6.62, 8.01], [4.18, 4.65, 1.48], [11.37, 14.25, 0.87], [2.97, 8.3, 3.04], [2.38, 5.31, 10.73], [5.62, 11.39, 0.74], [2.33, 0.1, 11.03], [11.24, 7.06, 2.94], [6.48, 2.03, 2.3], [7.45, 0.55, 12.07], [1.67, 0.18, 0.74], [0.01, 2.83, 2.34], [0.37, 11.45, 1.77], [8.39, 8.18, 5.34], [2.63, 13.78, 8.83], [13.49, 13.48, 9.57], [11.38, 12.28, 2.15], [1.46, 11.08, 11.03], [5.88, 11.82, 11.58], [0.44, 4.9, 3.27], [9.11, 4.55, 1.39], [8.74, 12.5, 14.09], [8.0, 6.64, 1.17], [6.7, 0.3, 8.59], [4.69, 8.62, 4.58], [11.43, 8.79, 10.2], [10.95, 1.45, 2.48], [13.53, 4.23, 8.66], [8.81, 1.38, 8.68], [2.22, 5.42, 13.11], [0.45, 2.42, 9.23], [0.4, 11.71, 4.07], [0.13, 14.1, 4.1], [5.81, 1.28, 10.49], [7.46, 8.99, 12.87], [14.14, 13.52, 13.21], [11.5, 3.2, 8.11], [3.1, 13.37, 5.48], [13.74, 6.34, 12.25], [10.82, 9.26, 14.51], [6.17, 5.52, 10.85], [9.48, 4.62, 4.61], [11.93, 9.13, 3.87], [8.24, 13.52, 3.14], [11.35, 7.07, 6.79], [12.34, 12.05, 12.78], [6.02, 5.6, 13.21], [3.0, 1.13, 2.45], [14.28, 14.32, 6.37], [9.72, 6.44, 11.92], [2.34, 12.47, 0.98], [3.94, 8.62, 11.26], [9.79, 12.61, 10.13]], "Si": [[9.22, 0.25, 10.62], [6.04, 9.57, 11.17], [10.52, 8.91, 5.68], [9.28, 6.27, 6.23], [4.16, 4.43, 13.75], [4.24, 6.59, 10.31], [11.73, 13.39, 11.03], [0.57, 13.19, 11.17], [6.99, 11.14, 13.47], [9.8, 11.04, 0.98], [9.68, 8.13, 1.61], [4.5, 2.39, 1.26]]}}, "density": {"method": "The volume that VASP's r²SCAN+rVV10 gave after the learned potential's quench.", "known_error": "It was about 4% under the measured density in 32 chalcogenide glasses and films.", "g_per_cm3": 3.93}, "thermal_conductivity": {"method": "Calculated by the harmonic theory of Allen and Feldman, in r²SCAN+rVV10 without spin, by our plane-wave PAW DFT code. That relaxed the cell's atoms again at its volume, to 0.003 eV/Å, and found its force constants by perturbation theory, at 300 eV and Γ. They were interpolated to 4×4×4 wavevectors, with the long-ranged forces of the Born charges. A mode's diffusivity sums its couplings to the others by the heat flux, and we gave that sum's delta function a Gaussian's standard deviation of 0.38 meV, which is four spacings of the lower half of the modes. The modes have Bose–Einstein statistics, and the structure is frozen at every temperature. Anharmonicity, the long free paths of sound waves, any electrons' heat and a film's interfaces are left out.", "known_error": "It usually reads low, and it failed its check on changes. For about 35 chalcogenide glasses and films at room temperature, it gave a median of about 0.75 of the measured value, and 0.6 to 1.15 for eight in ten. Most bulk selenides read about 0.7, as did Ge₂Sb₂Te₅, the best-measured film, while one laboratory's films and two Te-rich glasses mostly read high. It followed the changes among bulk Ge–Ga–Se glasses, but among like tellurides it did worse than assuming none. Other temperatures are unchecked, and many such glasses soften or crystallise below 600 K.", "at_300_k_w_per_m_k": 0.117, "along_x_y_and_z_at_300_k_w_per_m_k": [0.107, 0.118, 0.125], "by_temperature_w_per_m_k": {"100 K": 0.108, "150 K": 0.113, "200 K": 0.115, "250 K": 0.116, "300 K": 0.117, "400 K": 0.118, "500 K": 0.118, "600 K": 0.118}}, "dielectric_response": {"method": "Perturbation theory in r²SCAN+rVV10 by our DFT code, on one shifted k-point, with the ions' part from the harmonic modes at Γ. One soft mode can dominate that part in a cell.", "known_error": "These weren't checked against measurements, and defect levels in a quenched cell's gap can inflate them. In 99 chalcogenide cells the electronic constant was a median 6% above that of a method in VASP, and the static one 9%.", "electronic_dielectric_constant": 6.23, "static_dielectric_constant": 7.38, "mean_born_charges_e": {"Se": -0.3, "Si": 2.2}}, "run_times": ["r²SCAN+rVV10 relaxation, perturbation theory with a field and Allen–Feldman sums in our DFT code (100 atoms): 1,028 s on 16 vCPUs (AMD EPYC)."]}